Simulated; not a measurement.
{"formula": "Mg2Tl", "space_group": "P-62m", "property": "electron–phonon coupling and superconductivity", "method": {"name": "Harmonic phonons and their coupling to the electrons by linear response in r²SCAN, without spin–orbit coupling, and then the isotropic Eliashberg equations, with an assumed μ* of 0.13, the conventional value (arXiv:cond-mat/9604124), which we take at the phonons' root mean square energy", "program": "dft", "known_error": "In our tests on 39 superconductors it gave 0.3 to 5.5 times the measured transition temperature, and typically 1.3 times, on 20 its λ was typically 1.5 times the value inferred from experiment, and a few metals that hardly superconduct, or don't, got transitions of up to 12 K."}, "notes": ["The mesh of phonons stands for a supercell 15 Å wide. The electrons' smearing of 0.4 eV, with which the phonons were calculated, can hide a weak charge-density wave. For the sums over the Fermi surface, the phonons and their coupling were interpolated onto a much denser mesh.", "Spin–orbit coupling is left out, which may matter with Tl.", "Our own script gets the gap at 0 K, which is Δ and not 2Δ, from the isotropic transition by Mitrović's fit, the coherence length from that gap, and the penetration depth from λ and the plasma energy, as means over directions for a crystal without defects."], "caution": "Some of these results are doubtful; see the notes after them.", "structure": {"cell": {"a": 8.116, "c": 3.633}, "sites": [["Mg", "3f", 0.3762, 0, 0], ["Mg", "3g", 0.7171, 0, 0.5], ["Tl", "1a", 0, 0, 0], ["Tl", "2d", "1/3", "2/3", 0.5]], "relaxed_in": "r²SCAN", "starting_structure": "a calculated one from the Materials Project"}, "values": {"electron_phonon_coupling_lambda": 0.53, "lambda_by_the_element_that_moves": {"Mg": 0.21, "Tl": 0.32}, "three_lowest_branches_share_of_lambda_percent": 34, "most_strongly_coupled_share_of_the_zone_that_gives_half_of_lambda_percent": 46, "superconducting_temperature_K": 0.76, "superconducting_temperature_at_other_mu_star_K": {"0.10": 1.3, "0.16": 0.43}, "superconducting_temperature_anisotropic_K": 0.83, "superconducting_temperature_by_mcmillans_formula_K": 0.97, "superconducting_temperature_by_allen_and_dynes_formula_K": 0.99, "superconducting_gap_meV": 0.12, "london_penetration_depth_nm": 47, "coherence_length_nm": 980, "sommerfeld_coefficient_with_phonon_enhancement_mJ_per_K2_per_mol_of_formula_units": 3.7, "states_of_both_spins_at_fermi_level_per_eV_per_atom": 0.34, "plasma_energy_eV": 5.2, "root_mean_square_fermi_speed_1e6_m_per_s": 0.84, "coupling_weighted_logarithmic_mean_phonon_energy_meV": 8.5, "coupling_weighted_root_mean_square_phonon_energy_meV": 14, "lambda_times_mean_square_phonon_energy_meV2": 100, "phonon_energy_below_which_half_of_lambda_lies_meV": 7.0, "highest_phonon_energy_meV": 30}, "ground_state": {"method": "r²SCAN", "program": "dft", "energy_above_hull_meV_per_atom": 0, "magnetic_order": "none"}, "notes_on_the_results": {"notes": ["The anisotropic transition temperature is from equations that let the gap vary over the Fermi surface, and follow the density of states away from the Fermi level. At a quarter of that temperature, the middle 90% of the states at the Fermi level have gaps of 0.102 to 0.156 meV, a spread of 44% of their mean. With a transition under 1 K, that spread is unsure, and isn't among the values.", "With an eighth of the points on the mesh for the Fermi surface, λ comes out within 1%, and the transition within 0.1 K. The full mesh's density of states is within 3% of the converged one. The phonons' own mesh wasn't refined."]}, "run_times": {"this_property": ["r²SCAN single point, 2 runs (9 atoms): 8 s (63 k-points) and 20 s (504 k-points) on 4 vCPUs (AMD EPYC).", "r²SCAN relaxation (9 atoms, 250 k-points, 4 steps): 21 s on 4 vCPUs (AMD EPYC).", "r²SCAN DFPT electron–phonon coupling with its ground state, Boltzmann resistivity and Eliashberg equations (9 atoms, 128 k-points, 16-point q-mesh, 3,456-point fine k- and q-mesh): 5.7 min on 60 vCPUs (AMD EPYC).", "Together these used 5.7 vCPU-hours."]}}